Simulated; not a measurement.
{"formula": "C16H12Ag2N8", "space_group": "P-1", "property": "vacancy", "of": {"defect": "H vacancy", "site": ["H", "2i", 0.1986, 0.92, 0.5646], "charge": 0}, "method": {"name": "r²SCAN+rVV10 supercell, relaxed in a fixed cell", "program": "dft", "known_error": "In 25 pure metals the vacancy's energy was 0.3 eV from the measured one on average and up to 1.1 eV off, and five vacancies other than O's in compounds with a gap were 0.2 to 1.1 eV too low; no alloy or metallic compound was checked, and of magnetic compounds only two oxides, whose O vacancies were 0.3 and 0.9 eV too high."}, "notes": ["It is in a supercell of 114 atoms that repeats every 10.7 Å.", "In the compound the chemical potential of H is at most its element's, and wherever it is lower, the vacancy costs less by as much.", "Only the neutral defect was calculated, though in a crystal with a gap a charged one may cost less.", "An element's sites are numbered in the order in which the structure lists them.", "The remaining notes are on the crystal's structure and ground state.", "The gap in r²SCAN+rVV10 is typically 20 to 30% too narrow, by our tests."], "structure": {"cell": {"a": 7.077, "b": 8.074, "c": 8.192, "alpha": 88.59, "beta": 71.57, "gamma": 72.58}, "sites": [["Ag", "2i", 0.0347, 0.3822, 0.2099], ["C", "2i", 0.1969, 0.8168, 0.4811], ["C", "2i", 0.2298, 0.9724, 0.0146], ["C", "2i", 0.2762, 0.6655, 0.0066], ["C", "2i", 0.3437, 0.805, 0.9361], ["C", "2i", 0.3556, 0.6498, 0.4893], ["C", "2i", 0.3613, 0.2597, 0.7294], ["C", "2i", 0.434, 0.3876, 0.6122], ["C", "2i", 0.4814, 0.2183, 0.2117], ["N", "2i", 0.1338, 0.1115, 0.0794], ["N", "2i", 0.2147, 0.5534, 0.0705], ["N", "2i", 0.2934, 0.5376, 0.6007], ["N", "2i", 0.335, 0.2348, 0.3336], ["H", "2i", 0.0402, 0.803, 0.5249], ["H", "2i", 0.1986, 0.92, 0.5646], ["H", "2i", 0.1909, 0.2992, 0.7783], ["H", "2i", 0.2287, 0.8607, 0.351], ["H", "2i", 0.4183, 0.2487, 0.8399], ["H", "2i", 0.4193, 0.1307, 0.661]], "relaxed_in": "r²SCAN+rVV10", "starting_structure": "a measured one from the Crystallography Open Database"}, "values": {"formation_energy_with_its_atom_put_in_its_element_eV": 1.66, "the_same_with_no_atom_moved_eV": 2.22, "element_as": "H₂ molecules", "change_of_net_moment_muB": 1.0}, "ground_state": {"method": "r²SCAN+rVV10", "program": "dft", "energy_above_hull_meV_per_atom": 315, "magnetic_order": "none"}, "notes_on_the_results": {"notes": ["Of the sites that DFT relaxed, the cheapest is H2.", "Relaxing moves the nearest atom, C, by 0.11 Å outwards.", "The crystal's gap in r²SCAN+rVV10 is 2.71 eV, and the vacancy leaves 1.0 empty states in it, about 1.7 eV above the valence band.", "A learned potential (PET-OMat) finds the crystal itself ready to distort, which may be its own error, so DFT started from the undistorted crystal. Other minima weren't looked for, and one may be lower. Also relaxed: H4, at the same energy (its largest move is H's 1.40 Å); H5, 0.03 eV higher (its largest move is H's 1.02 Å); H6, 0.03 eV higher (its largest move is H's 0.98 Å). H1 and H3 don't count, since on relaxing a neighbour moves into the vacancy.", "The remaining notes are on the crystal's structure and ground state.", "Its volume ends 8% smaller and its cell's c ends 6% shorter than in the measured structure from which it began. The calculation leaves out thermal and zero-point expansion."]}, "run_times": {"this_property": ["The learned potential PET-OMat, relaxations of a supercell with a vacancy (113 atoms, 6 defect positions): 4.5 min on 16 vCPUs (AMD EPYC).", "r²SCAN+rVV10 relaxation in a fixed cell, 13 runs (8 k-points): from 31 s (114 atoms, 6 steps) to 85 s (113 atoms, spin-polarised, 8 steps) on 16 vCPUs (AMD EPYC), summing to 14 min.", "r²SCAN+rVV10 single point, 19 runs: from 9 s (38 atoms, 24 k-points) to 94 s (113 atoms, 18 k-points, spin-polarised) on 16 vCPUs (AMD EPYC), summing to 15 min.", "Together these used 8.9 vCPU-hours.", "Its runs, timed or not, include those on the perfect crystal, but not any shared ones behind its element's energy."]}}